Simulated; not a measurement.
{"formula": "C12H12FeO6", "space_group": "P2_1/c", "property": "effective masses", "method": {"name": "r²SCAN+rVV10 without spin–orbit coupling or phonons, as the bare bands' conductivity masses, averaged over each edge's carriers at 300 K", "program": "The DFT code and BoltzTraP2 26.3.1", "known_error": "We have no test on magnets, whose masses depend strongly on the functional."}, "notes": ["A carrier's mass is the harmonic mean over directions.", "The distance to the next band is the least at one k-point, among the states within 0.1 eV of the edge.", "A density-of-states mass is that of one band with both spins which would hold as many carriers.", "The moments are held in their order, which a real crystal may have lost at 300 K. Another order, even of nearly the same energy, can halve or double a heavy mass.", "Coordinates of k are in the reciprocal axes of the conventional cell.", "The remaining notes are on the crystal's structure and ground state.", "Without a U, the gap in r²SCAN+rVV10 of a compound with moments on an open d shell can be several times too narrow.", "r²SCAN+rVV10 can choose the wrong magnetic order, or give one to a crystal that really has none."], "caution": "Some of these results are doubtful; see the notes after them.", "values": {"electron_mass_mₑ": 0.93, "electron_masses_by_direction_mₑ": {"along [10−1]": 0.38, "along b": 2.1, "at 28° from the normal to the ab plane": 10}, "electron_density_of_states_mass_mₑ": 3.9, "effective_density_of_conduction_states_at_300_K_per_cm3": 1.9e+20, "conduction_bottom_at": "near k = (0.4, 0.32, −0.28)", "distance_to_the_next_conduction_band_of_its_spin_eV": 0.0, "distance_to_the_conduction_bottom_of_the_other_spin_eV": 0.12, "hole_mass_mₑ": 1.3, "hole_masses_by_direction_mₑ": {"along [10−1]": 0.52, "along b": 2.6, "at 30° from the normal to the ab plane": 44}, "hole_density_of_states_mass_mₑ": 5.0, "effective_density_of_valence_states_at_300_K_per_cm3": 2.8e+20, "valence_top_at": "zone-boundary point k = (0.5, 0, −0.5)", "distance_to_the_next_valence_band_of_its_spin_eV": 0.0, "distance_to_the_valence_top_of_the_other_spin_eV": 1.5}, "structure": {"cell": {"a": 12.787, "b": 6.198, "c": 7.256, "beta": 93.32}, "sites": [["Fe", "2a", 0, 0, 0], ["H", "4e", 0.0823, 0.1008, 0.4106], ["H", "4e", 0.0796, 0.1199, 0.6266], ["H", "4e", 0.2437, 0.0778, 0.1126], ["H", "4e", 0.2969, 0.6059, 0.2083], ["H", "4e", 0.3659, 0.2133, 0.4662], ["H", "4e", 0.4594, 0.6501, 0.1454], ["C", "4e", 0.1466, 0.7506, 0.7533], ["C", "4e", 0.2532, 0.7448, 0.6932], ["C", "4e", 0.2946, 0.5626, 0.6258], ["C", "4e", 0.3989, 0.5356, 0.564], ["C", "4e", 0.4252, 0.1615, 0.9814], ["C", "4e", 0.4764, 0.6969, 0.5811], ["O", "4e", 0.0791, 0.2045, 0.5133], ["O", "4e", 0.0884, 0.5822, 0.7395], ["O", "4e", 0.1141, 0.5741, 0.3203]], "relaxed_in": "r²SCAN+rVV10", "starting_structure": "a measured one from the Crystallography Open Database"}, "ground_state": {"method": "r²SCAN+rVV10", "program": "dft", "energy_above_hull_meV_per_atom": 169, "magnetic_order": "ferromagnetic", "kind_of_order_is_decided_in_this_method": false}, "notes_on_the_results": {"notes": ["Two bands of one spin meet at the valence top, to within 5 meV.", "HSE06 puts the valence top at Γ, so the holes' masses may differ from these.", "The gap of these bands, 0.23 eV, is well under HSE06's, 1.24, but HSE06 can overstate the gaps of such compounds, so either may be the nearer.", "The real crystal may be a metal, without these band edges.", "The interpolation failed our checks on a uniform k-mesh of 100 points, so these masses are from one of 256, with any finer points near the band edges.", "The remaining notes are on the crystal's structure and ground state.", "Its volume ends 7% smaller than in the measured structure from which it began.", "The magnetic order is undecided, since the lowest states are too close to rank with confidence.", "The gap depends on the order: in r²SCAN+rVV10 and on the same k-points, another state, with opposed spins and no net moment, has a gap that is 0.11 eV wider."]}, "run_times": {"this_property": ["r²SCAN+rVV10 single point with band energies, 17 runs (62 atoms, 80 k-points, spin-polarised): from 40 s (bands at 2 k-points) to 3.0 min (bands at 380 k-points) on 16 vCPUs (AMD EPYC), summing to 35 min.", "BoltzTraP2, band interpolation and Boltzmann transport (62 atoms, 6 bands, 762 irreducible k-points): 15 s on 4 vCPUs (AMD EPYC).", "BoltzTraP2, band interpolation and Boltzmann transport (62 atoms, 6 bands, 2,072 irreducible k-points): 80 s on 32 vCPUs (Intel Xeon).", "Together these used 10 vCPU-hours."]}}